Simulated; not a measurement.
{"formula": "Y2Pd3CuSi4", "space_group": "P-4m2", "property": "orbital make-up of the electronic states", "method": {"name": "r²SCAN, with Löwdin's projections of the states", "program": "our DFT code", "known_error": "In our tests on 61 crystals, our DFT code and VASP agreed within 0.05 eV on a centre and 1 point on a share nine times in ten, but another choice of orbitals often changes a share by 10 to 60% of itself, and typically moves a centre by 0.1 eV, or by 0.3 for an early metal's d and 0.7 for a metal's p."}, "notes": ["Our DFT code projects the states on free atoms' orbitals, made orthogonal by Löwdin's method, and our own script averages over energy, so counts and shares are approximate.", "A shell's centre is the mean energy of the middle 80% of its filled states, over all its element's atoms, and its marks are the means around their 10% and 90% points. Its count includes its share of the bonds, so a formally empty shell has one too.", "Energies are from the Fermi level, and states are counted down to −12 eV, or −17 for Y 4d and Si 3p. A shell may have gaps between its marks, so its centre is a mean and needn't be a level. Weight in a distant band can pull a mark far out, and the centre too.", "Densities of states are of both spins, and are converged to about 5%, except beside narrow peaks and in dips. Those at the Fermi level are averaged over about 0.1 eV, so beside a steep edge they take in its tail.", "The rest of the states lies in shells that aren't named, such as most elements' outer s, or in no orbital, as between the atoms. Most metals' empty p shells aren't projected on, so their neighbours' counts and shares take in part of that weight.", "The d shell of Y is wide enough to take in part of the neighbours' states, so its weight in the filled states and at the Fermi level can be too high."], "structure": {"cell": {"a": 4.101, "c": 9.986}, "sites": [["Y", "2g", 0, 0.5, 0.2463], ["Pd", "1a", 0, 0, 0], ["Pd", "2g", 0, 0.5, 0.6273], ["Cu", "1b", 0.5, 0.5, 0], ["Si", "1c", 0.5, 0.5, 0.5], ["Si", "1d", 0, 0, 0.5], ["Si", "2g", 0, 0.5, 0.8685]], "relaxed_in": "r²SCAN", "starting_structure": "a calculated one from the Alexandria database"}, "values": {"filled_shells": {"Y 4d": {"electrons_per_atom": 2.1, "centre_eV": -2.61, "lower_mark_eV": -7.7, "upper_mark_eV": -0.4}, "Pd 4d": {"electrons_per_atom": 9.2, "centre_eV": -4.45, "lower_mark_eV": -6.3, "upper_mark_eV": -2.4}, "Cu 3d": {"electrons_per_atom": 9.7, "centre_eV": -3.49, "lower_mark_eV": -4.6, "upper_mark_eV": -2.4}, "Si 3p": {"electrons_per_atom": 3.0, "centre_eV": -3.6, "lower_mark_eV": -6.8, "upper_mark_eV": -0.7}}, "states_at_the_fermi_level_per_eV_per_atom": 0.32, "mean_states_per_eV_per_atom_in_ranges_from_the_fermi_level": {"−1.5 to 0 eV": 0.51, "−0.3 to 0 eV": 0.36, "0 to 0.3 eV": 0.32, "0 to 1.5 eV": 0.3}, "shares_at_the_fermi_level_percent": {"Si 3p": 37, "Y 4d": 32, "Pd 4d": 15, "Cu 3d": 4, "the rest": 12}, "states_at_the_fermi_level_per_eV_per_atom_of_its_element": {"Y 4d": 0.51, "Pd 4d": 0.16, "Cu 3d": 0.12, "Si 3p": 0.29}}, "ground_state": {"method": "r²SCAN", "program": "our DFT code", "energy_above_hull_meV_per_atom": 61, "magnetic_order": "none"}, "notes_on_the_results": {"notes": ["Within 1.5 eV of the Fermi level the density of states, per eV and atom and averaged over about 0.1 eV, is highest (0.72) at −1.25 eV. Within 1.5 eV of the Fermi level it is lowest (0.20) at the upper end of that range."]}, "run_times": {"this_property": ["Our DFT code, r²SCAN single point with density of states (10 atoms, 324 k-points, 1,792-point k-mesh for the density of states): 26 s on 16 vCPUs (AMD EPYC)."]}}